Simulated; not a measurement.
{"formula": "Na4Fe2(PO4)3", "space_group": "R-3c", "property": "band gap", "method": {"name": "HSE06, without phonons or spin–orbit coupling", "program": "dft", "known_error": "In our tests on 44 magnetic insulators of 3d metals, HSE06 missed the measured gap, mostly an edge of absorption, by 0.7 eV on average, and was usually too wide."}, "notes": ["HSE06 can hold up moments and open a false gap in a compound that is really a metal, as many with one d electron or a mixed valence are.", "Coordinates of k are in the reciprocal axes of the conventional cell.", "The remaining notes are on the crystal's structure and ground state.", "r²SCAN+U can choose the wrong magnetic order, or give one to a crystal that really has none."], "structure": {"cell": {"a": 8.972, "c": 21.062}, "sites": [["Na", "6b", 0, 0, 0], ["Na", "18e", 0.3647, 0, 0.25], ["Fe", "12c", 0, 0, 0.1489], ["P", "18e", 0.7011, 0, 0.25], ["O", "36f", 0.0101, 0.2061, 0.6903], ["O", "36f", 0.016, 0.1873, 0.4172]], "relaxed_in": "r²SCAN+U (U = 2.5 eV on Fe)", "starting_structure": "a measured one from the Crystallography Open Database"}, "values": {"band_gap_eV": 0.41, "gap_type": "direct", "valence_top_at": "zone-boundary point k = (0, 0, 1.5)", "conduction_bottom_at": "zone-boundary point k = (0, 0, 1.5)", "least_direct_gap_eV": 0.41, "sizes_of_the_largest_moments_within_atomic_spheres_μB": {"Fe": 3.82}}, "ground_state": {"method": "r²SCAN+U", "program": "dft", "energy_above_hull_meV_per_atom": 14, "band_gap_eV": 0.19, "magnetic_order": "antiferromagnetic"}, "run_times": {"this_property": ["HSE06 single point with band energies, 3 runs (42 atoms, 16 k-points, spin-polarised): from 2.0 min (bands at 2 k-points) to 2.5 min (bands at 3 k-points) on 16 vCPUs (AMD EPYC), summing to 6.7 min.", "PBEsol+U single point, 2 runs (42 atoms, 9 k-points, spin-polarised): 18 to 19 s each on 4 vCPUs (AMD EPYC).", "PBEsol+U search for the lowest filling of the orbitals (42 atoms, 9 k-points, spin-polarised, light settings): 91 s on 4 vCPUs (AMD EPYC).", "Together these used 1.9 vCPU-hours."]}}